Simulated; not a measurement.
{"formula": "La14ZnIn", "space_group": "P4/mmm", "property": "relaxed structure and formation energy", "method": {"name": "r²SCAN", "program": "dft", "known_error": "On alloys and other crystals with few anions or none in our tests, it missed measured formation enthalpies by 0.05 eV per atom and volumes by 1.5% on average. Its competing phases and elements may have used any of our builds. Put on one zero, their energies agreed within 0.13 meV per atom in nine of ten, but about one magnetic run in fifty ended in another state."}, "notes": ["The hull is built from a list of measured and predicted phases of these elements, in the same method. Most of those were relaxed by a learned potential and then loosely by DFT, which in a few left the potential's cell as it was.", "The states at the Fermi level are averaged over about 0.1 eV.", "A label such as La1 counts that element's sites, in the structure's order.", "The formation energy is relative to double hcp La, hcp Zn and tetragonal In.", "Our list of phases has no other structure of this formula, so none was compared."], "caution": "Some of these results are doubtful; see the notes after them.", "values": {"formation_energy_eV_per_atom": -0.097, "energy_above_hull_meV_per_atom": 46, "cohesive_energy_eV_per_atom": 3.78, "band_gap_eV": 0.0, "states_at_fermi_level_per_eV_per_atom": 1.01, "unenhanced_sommerfeld_coefficient_mJ_per_K2_per_mol_of_atoms": 2.38, "density_g_per_cm3": 6.37, "volume_Å3_per_atom": 34.6, "magnetic_order": "antiferromagnetic", "kind_of_order_is_decided_in_this_method": true, "net_moment_μB_per_formula_unit": 0.0, "dimensions_of_bonding": 3, "is_polar": false, "nearest_neighbours_Å": {"La–Zn": 3.56, "La–La": 3.59, "La–In": 3.61}, "neighbours": {"La1 and La4": "12 La at 3.66 to 3.73 Å [cuboctahedron]", "La2": "12 La (4 at 3.66 and 8 at 3.75 Å) [cuboctahedron]", "La3": "8 La at 3.59 Å, 2 Zn at 3.66 Å and 2 In at 3.66 Å [cuboctahedron]", "La5": "1 Zn at 3.56 Å, 10 La at 3.59 to 3.75 Å and 1 In at 3.61 Å [cuboctahedron]", "Zn": "12 La (8 at 3.56 and 4 at 3.66 Å) [cuboctahedron]", "In": "12 La (8 at 3.61 and 4 at 3.66 Å) [cuboctahedron]"}, "lowest_mixture_of_other_formulas": [{"formula": "La", "share_of_atoms": 0.562}, {"formula": "La3In", "space_group": "P6_3/mmc", "share_of_atoms": 0.25, "formation_energy_eV_per_atom": -0.392, "structure_is_by_analogy": true}, {"formula": "La2Zn", "space_group": "I4/mmm", "share_of_atoms": 0.188, "formation_energy_eV_per_atom": -0.242, "structure_is_by_analogy": true}], "energy_above_that_mixture_meV_per_atom": 46}, "structure": {"cell": {"a": 7.323, "c": 10.323}, "sites": [["La", "1a", 0, 0, 0], ["La", "1c", 0.5, 0.5, 0], ["La", "2e", 0, 0.5, 0.5], ["La", "2f", 0, 0.5, 0], ["La", "8r", 0.2463, 0.2463, 0.2598], ["Zn", "1b", 0, 0, 0.5], ["In", "1d", 0.5, 0.5, 0.5]], "relaxed_in": "r²SCAN", "before_relaxation": {"source": "a calculated one from the Alexandria database", "space_group": "P4/mmm", "cell": {"a": 7.21, "c": 10.474}, "sites": [["La", "1a", 0, 0, 0], ["La", "1c", 0.5, 0.5, 0], ["La", "2e", 0, 0.5, 0.5], ["La", "2f", 0, 0.5, 0], ["La", "8r", 0.2478, 0.2478, 0.2595], ["Zn", "1b", 0, 0, 0.5], ["In", "1d", 0.5, 0.5, 0.5]]}}, "notes_on_the_results": {"notes": ["DFT reaches this structure both by itself and after a learned potential has taken the relaxation's first steps. No distortion of lower symmetry was looked for, except any that an order of spins or orbitals brings, so the crystal may be unstable against one.", "The La₃In in the mixture lies 6 meV per atom below a measured form, which is in space group Pm-3m (COD 1538828).", "Only some starts reach its moments, and DFT often gives such a metal moments that the real one lacks, so this one's may not be real.", "Against the structure on which the magnetic orders were first compared, the lowest one's relaxation strains the crystal by up to 2.2%."]}, "run_times": {"relaxation_and_ground_state": ["The learned potential PET-MAD, first guess at the structure, which DFT may not use (16 atoms): 13 s on 4 vCPUs (AMD EPYC).", "r²SCAN single point, 14 runs (16 atoms): from 26 s (64 k-points, light settings) to 2.0 min (36 k-points, spin-polarised) on 4 vCPUs (Intel Xeon), summing to 21 min.", "r²SCAN single point, 9 runs: from 25 s (16 atoms, 64 k-points, spin-polarised, light settings) to 3.4 min (32 atoms, 196 k-points, spin-polarised) on 16 vCPUs (Intel Xeon), summing to 9.6 min.", "r²SCAN relaxation, 4 runs: from 10 s (16 atoms, 36 k-points, 2 steps) to 4.0 min (32 atoms, 36 k-points, spin-polarised, 7 steps) on 16 vCPUs (Intel Xeon), summing to 5.5 min.", "r²SCAN single point with band energies (32 atoms, 196 k-points, bands at 42 k-points, spin-polarised): 8.6 min on 16 vCPUs (Intel Xeon).", "Together these used 7.7 vCPU-hours."]}}